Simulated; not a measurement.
{"title": "The residual resistivity of CuAl2 (θ phase) with N between the sites, 11.9 for each 100 of all its sites", "composition, at.%": {"Cu": 29.8, "Al": 59.6, "N": 10.6}, "the perfect crystal": "CuAl2 (θ phase), I4/mcm (140)", "series": ["The residual resistivity of CuAl2 (θ phase) with N between the sites", "The residual resistivity of CuAl2 (θ phase) with defects, about 12 for each 100 of all the crystal's sites", "The residual resistivity of conductors with N between the sites, about 12 for each 100 of all the crystal's sites"], "method": "The Kubo–Greenwood formula, summed by our own script on the levels and velocities of plane-wave PAW DFT in VASP 6.6.1, in r²SCAN, PBEsol and LDA, all on structures that PBEsol relaxed at 520 eV on 2×2×2 k-points. Each method has one self-consistent run on each cell, on 8 other inequivalent k-points, at 400 eV, with a Gaussian smearing of 0.1 eV and the PBE PAW datasets N, Al and Cu. The runs have no spin, and no moments were tried. A periodic cell conducts perfectly by itself, so each one's conductivity, as a mean over directions, was summed with an added scattering rate η of 0.1 to 0.5 eV (a Lorentzian's half width), and fitted to 1/(ρ + aη) + cη. The result is the cells' mean ρ, and the extrapolation is our own. The atoms are at rest, so it leaves out phonons, as well as grain boundaries, surfaces, spin–orbit coupling and localisation beyond the cell.", "structures found by": "Three supercells of different shapes each had 70 Cu and 140 Al sites. In each, 25 N atoms were put at random, but at least 2.45 Å apart, on images of one place. That place is the lowest that the learned potential PET-MAD found for a lone one, by relaxing it from 8 holes and points between neighbours. Each cell was shaken and relaxed on PET-MAD, and PBEsol then relaxed its atoms and its cell. The disorder is frozen in, and wasn't annealed. We didn't calculate whether the crystal would hold so much, or would hold it in this form, so a real film may instead have other defects, clusters or a second phase.", "our tests": "We compared about 680 of our results with about 3 defects for each 100 sites, in PBEsol, with the dilute limit by another method and program, which they needn't match exactly. In hosts with ample carriers, about 530 defects with no spin gave a median of 0.99 times that limit, with four fifths between 0.78 and 1.22 times, and all between 0.3 and 2.5. Another 70 weak scatterers, whose limit is under 5 µΩ·cm, gave 0.8 to 2.3 times, and 34 that were run with spin 0.2 to 1.9. In semimetals and other hosts with few carriers, 46 gave 0.1 to 3.3 times. That leaves out the cases that we call unresolved and ten whose guests lay in another place, and no larger amount was compared. The functionals share these errors, so their spread is no bound on them.", "lab check": "This method narrowly passed its lab check on crystals. r²SCAN (or PBEsol, for three with moments) was off by a factor of 1.32 on average, where our limit for passing is 1.35, against the measured residual resistivities of 21 crystals with 2 to 26% of vacancies or solutes. It gave 0.6 to 1.3 times the measured value, but 3.5 times for one nitride whose perfect crystal is unstable. It put in the right order all ten pairs that differ only in amount, and whose measured values differ by over 20%. None had interstitials or exchanged atoms, and none was of NiAl, TiN, Ru, Mo, Rh or Ir.", "doubts": ["Some of these results are doubtful; see the notes after them."], "results": {"r²SCAN": {"the residual resistivity, in µΩ·cm": 79.6, "the same from each cell alone, µΩ·cm": [86.3, 76.9, 75.6], "the same from η of 0.2 to 0.6 eV, µΩ·cm": 84.4, "the same for the perfect crystal, which should give zero, µΩ·cm": 0.8, "states at the Fermi level, per eV and atom": 0.26, "the perfect crystal's states there": 0.29}, "PBEsol": {"the residual resistivity, in µΩ·cm": 80.1, "the same from each cell alone, µΩ·cm": [85.6, 77.4, 77.1], "the same from η of 0.2 to 0.6 eV, µΩ·cm": 84.2, "the same for the perfect crystal, which should give zero, µΩ·cm": 0.7, "states at the Fermi level, per eV and atom": 0.27, "the perfect crystal's states there": 0.31}, "LDA": {"the residual resistivity, in µΩ·cm": 80.0, "the same from each cell alone, µΩ·cm": [85.6, 77.3, 77.0], "the same from η of 0.2 to 0.6 eV, µΩ·cm": 83.9, "the same for the perfect crystal, which should give zero, µΩ·cm": 0.7, "states at the Fermi level, per eV and atom": 0.27, "the perfect crystal's states there": 0.31}}, "the methods' range, as % of their mean": 1, "the resistivity over the number of defects for each 100 of all the sites, µΩ·cm": {"r²SCAN": 6.7, "PBEsol": 6.7, "LDA": 6.7}, "each element's rough share of the states at the Fermi level within the atoms' spheres, in r²SCAN, %": {"Cu": 53, "Al": 37, "N": 10}, "the relaxed cells, in PBEsol": {"density, g/cm³": 4.46, "the perfect crystal's density, g/cm³": 4.5, "swelling over the perfect crystal with as many sites, % by volume (unsure by 0.5 points or more)": 5.2, "a guest's mean number of host atoms within 1.25 times its distance from the second nearest": {"Al": 4.0}, "the largest principal strain of any cell against the perfect crystal, at equal volumes, % (unsure by up to 2 points)": 3.3, "rms move of the atoms from their sites, Å": 0.11, "shortest and typical distance from an atom of the first element to the nearest of the second, Å": {"N–N": [4.34, 4.46], "N–Cu": [3.03, 3.09], "N–Al": [1.86, 1.87], "Cu–Cu": [2.34, 2.37], "Cu–Al": [2.46, 2.52], "Al–Al": [2.62, 2.76]}}, "the first cell": {"vectors, Å": [[-12.395, -6.202, 4.765], [-6.206, 12.424, -4.761], [-3.082, -9.287, -11.851]], "atoms, Å": [["N", -6.15, -3.02, -5.89], ["N", -15.51, 0.03, -13.06], ["N", -12.43, -3.02, -10.67], ["N", -12.41, -9.31, -5.89], ["N", -6.19, 3.15, -3.56], ["N", -3.15, -0.03, -1.2], ["N", -15.5, 0.1, -8.28], ["N", -9.34, 0.04, -3.58], ["N", -12.37, 3.12, -1.21], ["N", -9.21, -6.19, -10.68], ["N", -12.3, 3.07, -10.68], ["N", -12.39, -9.26, -1.15], ["N", -18.59, -3.06, -10.68], ["N", -9.26, -6.14, -5.89], ["N", -6.25, 9.3, -3.6], ["N", -12.44, -3.17, 1.21], ["N", -9.24, 0.0, -8.31], ["N", -3.07, -6.16, -8.31], ["N", -15.42, -6.15, -8.24], ["N", -15.53, -0.06, -1.2], ["N", -18.57, -3.04, -5.89], ["N", -12.41, -3.15, -3.57], ["N", -9.29, 6.25, -8.28], ["N", -9.32, -0.06, 1.21], ["N", -6.22, -3.09, -13.01], ["Al", -17.59, -2.04, -9.44], ["Al", -16.47, -7.15, -7.03], ["Al", -16.51, -5.17, -9.44], ["Al", -17.53, -4.09, -7.06], ["Al", -14.42, 1.06, -11.92], ["Al", -13.41, -4.1, -9.47], ["Al", -13.44, -2.02, -11.89], ["Al", -14.47, -0.98, -9.45], ["Al", -5.27, -8.33, -9.5], ["Al", -10.2, -0.92, -11.87], ["Al", -10.36, 1.09, -14.29], ["Al", -11.27, 2.03, -11.88], ["Al", -14.38, -5.06, -7.12], ["Al", -13.5, -10.33, -4.77], ["Al", -13.42, -8.21, -7.03], ["Al", -14.54, -7.09, -4.72], ["Al", -11.29, -2.05, -9.52], ["Al", -10.27, -7.19, -7.08], ["Al", -10.24, -5.18, -9.48], ["Al", -11.46, -3.97, -7.14], ["Al", -8.36, 0.96, -11.85], ["Al", -7.08, -3.99, -9.44], ["Al", -7.26, -1.98, -11.9], ["Al", -8.16, -1.04, -9.45], ["Al", -8.24, -5.13, -7.09], ["Al", -13.41, 2.11, -9.48], ["Al", -7.14, -8.33, -7.14], ["Al", -8.25, -7.2, -4.74], ["Al", -5.21, -2.09, -9.43], ["Al", -4.1, -7.25, -7.18], ["Al", -4.13, -5.09, -9.46], ["Al", -5.17, -4.08, -7.11], ["Al", -11.37, -8.3, -4.71], ["Al", -16.48, -0.95, -7.07], ["Al", -16.53, 1.1, -9.49], ["Al", -17.52, 2.14, -7.07], ["Al", -14.41, 1.12, -7.09], ["Al", -13.51, -4.2, -4.68], ["Al", -13.32, -2.09, -7.11], ["Al", -14.55, -0.9, -4.78], ["Al", -11.33, 4.17, -9.49], ["Al", -10.34, -1.0, -7.15], ["Al", -10.28, 1.04, -9.49], ["Al", -11.43, 2.19, -7.13], ["Al", -2.06, -5.12, -7.11], ["Al", -7.18, 2.06, -9.51], ["Al", -19.59, -2.05, -7.14], ["Al", -8.21, 5.21, -9.43], ["Al", -11.47, -2.07, -4.79], ["Al", -10.2, -7.09, -2.35], ["Al", -10.38, -5.09, -4.83], ["Al", -11.3, -4.15, -2.41], ["Al", -8.2, 1.08, -7.16], ["Al", -7.12, -4.07, -4.65], ["Al", -7.23, -2.0, -7.06], ["Al", -8.24, -1.0, -4.67], ["Al", -17.52, -1.99, -4.74], ["Al", -4.02, -0.91, -7.14], ["Al", -16.42, -5.21, -4.69], ["Al", -5.23, 2.16, -7.1], ["Al", -5.06, -1.94, -4.79], ["Al", -10.33, 5.19, -7.11], ["Al", -4.11, -5.12, -4.68], ["Al", -5.26, -4.06, -2.31], ["Al", -14.51, -5.26, -2.33], ["Al", -19.58, 2.13, -4.69], ["Al", -13.43, -8.18, -2.31], ["Al", -2.12, -0.92, -4.71], ["Al", -17.48, 4.19, -4.79], ["Al", -16.59, -1.11, -2.33], ["Al", -16.41, 1.0, -4.73], ["Al", -17.67, 2.17, -2.39], ["Al", -8.29, -5.22, -2.33], ["Al", -13.35, 2.19, -4.75], ["Al", -13.34, 4.1, -7.11], ["Al", -14.46, 5.18, -4.76], ["Al", -14.56, 1.01, -2.43], ["Al", -13.49, -4.21, 0.04], ["Al", -13.46, -2.07, -2.45], ["Al", -14.45, -1.07, -0.03], ["Al", -11.44, 4.12, -4.74], ["Al", -10.32, -1.06, -2.42], ["Al", -10.39, 1.11, -4.72], ["Al", -11.34, 2.06, -2.35], ["Al", -8.23, 7.29, -7.14], ["Al", -7.24, 2.14, -4.75], ["Al", -7.13, 4.06, -7.07], ["Al", -8.42, 5.27, -4.78], ["Al", -11.38, -2.16, 0.01], ["Al", -16.47, 5.24, -2.39], ["Al", -10.2, -5.3, -0.01], ["Al", -11.34, -4.23, 2.32], ["Al", -8.31, 1.06, -2.39], ["Al", -7.2, -4.15, 0.0], ["Al", -7.14, -2.17, -2.35], ["Al", -8.27, -1.1, 0.04], ["Al", -5.16, 4.16, -4.75], ["Al", -4.23, -1.13, -2.28], ["Al", -4.04, 0.93, -4.77], ["Al", -5.18, 2.02, -2.43], ["Al", -2.06, 0.99, -2.34], ["Al", -7.36, 8.22, -4.7], ["Al", -7.16, 10.23, -7.15], ["Al", -2.09, -1.08, -0.06], ["Al", -14.56, 7.11, -2.41], ["Al", -13.43, 2.08, -0.06], ["Al", -13.49, 4.14, -2.36], ["Al", -17.59, -4.13, -11.85], ["Al", -5.32, -2.22, 0.02], ["Al", -10.26, 5.3, -2.4], ["Al", -10.32, 7.18, -4.75], ["Al", -11.38, 8.26, -2.39], ["Al", -14.41, -5.12, -11.89], ["Al", -13.41, -10.37, -9.44], ["Al", -10.34, 0.99, 0.04], ["Al", -14.45, -7.24, -9.44], ["Al", -8.38, 7.18, -2.33], ["Al", -7.2, 2.07, 0.04], ["Al", -7.3, 4.19, -2.44], ["Al", -11.38, -4.1, -11.83], ["Al", -17.67, 4.12, -0.08], ["Al", -4.19, 5.17, -2.34], ["Al", -16.56, 1.04, -0.06], ["Al", -8.25, -0.97, -14.26], ["Al", -11.36, -8.3, -9.48], ["Al", -16.57, -1.0, -11.89], ["Al", -10.34, -11.37, -9.47], ["Al", -11.38, -10.3, -7.11], ["Al", -8.19, -5.07, -11.77], ["Al", -7.1, -10.24, -9.5], ["Al", -4.16, 1.01, -0.01], ["Al", -8.2, -7.25, -9.5], ["Al", -17.56, -8.26, -9.4], ["Al", -4.04, -7.14, -11.85], ["Al", -13.41, -2.08, 2.39], ["Al", -5.14, -4.13, -11.87], ["Al", -14.59, -11.47, -7.1], ["Al", -19.64, -4.06, -9.46], ["Al", -19.67, -2.01, -11.84], ["Al", -20.7, -0.99, -9.51], ["Cu", -18.67, -6.02, -8.3], ["Cu", -6.17, -0.05, -10.69], ["Cu", -15.51, -3.06, -10.66], ["Cu", -15.51, -3.04, -8.3], ["Cu", -12.29, 0.02, -13.05], ["Cu", -12.41, 0.02, -10.67], ["Cu", -15.6, -9.25, -5.92], ["Cu", -15.43, -9.17, -3.52], ["Cu", -12.21, -6.21, -8.3], ["Cu", -12.48, -6.09, -5.93], ["Cu", -9.18, -2.97, -10.66], ["Cu", -9.26, -3.2, -8.28], ["Cu", -9.25, -9.42, -5.93], ["Cu", -15.51, 3.27, -8.33], ["Cu", -6.3, -6.17, -8.27], ["Cu", -6.01, -6.19, -5.92], ["Cu", -18.59, 0.07, -8.29], ["Cu", -18.61, 0.06, -5.93], ["Cu", -15.38, -3.04, -5.92], ["Cu", -15.6, -3.07, -3.55], ["Cu", -12.38, 0.04, -8.32], ["Cu", -12.36, 0.04, -5.93], ["Cu", -9.24, 3.17, -10.68], ["Cu", -9.28, 3.13, -8.32], ["Cu", -12.32, -6.33, -3.56], ["Cu", -12.36, -6.06, -1.18], ["Cu", -9.39, -2.91, -5.91], ["Cu", -9.18, -3.2, -3.57], ["Cu", -6.07, 0.03, -8.29], ["Cu", -6.25, 0.16, -5.9], ["Cu", -6.27, -6.2, -3.57], ["Cu", -12.38, 6.22, -5.94], ["Cu", -3.07, -3.13, -5.92], ["Cu", -3.08, -2.98, -3.56], ["Cu", -18.47, 0.03, -3.55], ["Cu", -6.33, 6.21, -5.92], ["Cu", -15.39, 3.12, -5.95], ["Cu", -15.51, 3.09, -3.55], ["Cu", -15.46, -3.21, -1.16], ["Cu", -3.11, 3.15, -3.55], ["Cu", -12.52, 0.11, -3.53], ["Cu", -12.26, -0.16, -1.18], ["Cu", -9.29, 3.08, -5.94], ["Cu", -9.42, 3.23, -3.54], ["Cu", -12.4, -6.35, 1.19], ["Cu", -12.32, -6.21, 3.57], ["Cu", -9.33, -3.06, -1.19], ["Cu", -9.22, -3.24, 1.2], ["Cu", -6.11, -0.08, -3.54], ["Cu", -6.39, 0.04, -1.17], ["Cu", -9.33, 9.21, -5.94], ["Cu", -9.45, 9.34, -3.57], ["Cu", -15.62, 3.19, -1.16], ["Cu", -18.45, -6.33, -10.65], ["Cu", -12.41, 6.19, -3.54], ["Cu", -12.44, 6.21, -1.17], ["Cu", -12.56, 0.12, 1.18], ["Cu", -15.35, -9.38, -8.29], ["Cu", -9.15, 3.07, -1.16], ["Cu", -12.5, -6.19, -10.65], ["Cu", -6.17, 6.24, -3.56], ["Cu", -9.41, -3.12, -13.03], ["Cu", -12.51, -12.38, -8.28], ["Cu", -12.36, -12.39, -5.9], ["Cu", -9.18, -9.43, -10.66], ["Cu", -9.31, -9.16, -8.28], ["Cu", -3.15, 3.08, -1.19], ["Cu", -6.06, -6.18, -10.66], ["Cu", -9.42, 3.23, -15.43], ["Cu", -9.27, 3.04, -13.06]]}, "notes_on_the_results": {"doubts": ["A cell changed its shape by 3%, which a film's surroundings might not allow."]}, "run_times": ["relaxations with the learned potential PET-MAD, and not DFT, 5 runs (55 to 235 atoms): 43 to 2,095 s each on 4 vCPUs (AMD EPYC).", "PBEsol relaxation, in VASP, 4 runs (210 to 235 atoms): 1,087 to 4,891 s each on 32 vCPUs (AMD EPYC, Intel Xeon).", "r²SCAN single point with optical matrix elements, in VASP, 6 runs (210 to 235 atoms): 1,583 to 3,968 s each on 32 vCPUs (AMD EPYC, Intel Xeon).", "PBEsol single point with optical matrix elements, in VASP, 6 runs (210 to 235 atoms): 1,181 to 2,599 s each on 32 vCPUs (AMD EPYC, Intel Xeon).", "LDA single point with optical matrix elements, in VASP, 6 runs (210 to 235 atoms): 894 to 3,130 s each on 32 vCPUs (AMD EPYC, Intel Xeon)."]}